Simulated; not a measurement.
{"formula": "Ba2Pd5Zn12", "space_group": "R-3m", "property": "relaxed structure and formation energy", "method": {"name": "r²SCAN", "program": "dft", "known_error": "On alloys and other crystals with few anions or none in our tests, it missed measured formation enthalpies by 0.05 eV per atom and volumes by 1.5% on average. Its competing phases and elements may have used any of our builds. Put on one zero, their energies agreed within 0.13 meV per atom in nine of ten, but about one magnetic run in fifty ended in another state."}, "notes": ["A learned potential took the relaxation's first steps, and DFT finished it. No distortion of lower symmetry was looked for, except any that an order of spins or orbitals brings, so the crystal may be unstable against one.", "The hull is built from a list of measured and predicted phases of these elements, in the same method. Most of those were relaxed by a learned potential and then loosely by DFT, which in a few left the potential's cell as it was.", "In our tests the cohesive energies of 22 transition metals missed by 0.4 eV per atom on average, and a compound carries its elements' errors in proportion.", "The states at the Fermi level are averaged over about 0.1 eV.", "A label such as Pd1 counts that element's sites, in the structure's order.", "The formation energy is relative to bcc Ba, fcc Pd (ferromagnetic in r²SCAN, unlike the real metal; the moments lower that metal by about 10 meV per Pd atom) and hcp Zn.", "Our list of phases has no other structure of this formula, so none was compared."], "values": {"formation_energy_eV_per_atom": -0.366, "energy_above_hull_meV_per_atom": 87, "cohesive_energy_eV_per_atom": 2.59, "band_gap_eV": 0.0, "states_at_fermi_level_per_eV_per_atom": 0.41, "unenhanced_sommerfeld_coefficient_mJ_per_K2_per_mol_of_atoms": 0.97, "density_g_per_cm3": 7.8, "volume_Å3_per_atom": 17.83, "magnetic_order": "none", "dimensions_of_bonding": 3, "is_polar": false, "nearest_neighbours_Å": {"Pd–Zn": 2.58, "Ba–Pd": 3.21}, "neighbours": {"Ba": "4 Pd (1 at 3.21 and 3 at 3.64 Å), 15 Zn at 3.37 to 3.64 Å and 1 Ba at 3.91 Å", "Pd1": "9 Zn (3 at 2.67 and 6 at 2.94 Å), 4 Pd (1 at 2.74 and 3 at 2.85 Å) and 1 Ba at 3.21 Å", "Pd2": "8 Zn (4 at 2.58 and 4 at 2.63 Å), 2 Pd at 2.85 Å and 2 Ba at 3.64 Å [icosahedron]", "Zn1": "4 Pd (2 at 2.58 and 2 at 2.94 Å), 6 Zn (2 at 2.60, 2 at 2.67 and 2 at 2.96 Å) and 2 Ba at 3.48 Å [distorted icosahedron]", "Zn2": "3 Pd (2 at 2.63 and 1 at 2.67 Å), 6 Zn (2 at 2.67, 2 at 2.96 and 2 at 2.99 Å) and 3 Ba (1 at 3.37, 1 at 3.49 and 1 at 3.64 Å)"}, "lowest_mixture_of_other_formulas": [{"formula": "BaPd4Zn9", "space_group": "I4/mcm", "share_of_atoms": 0.645, "formation_energy_eV_per_atom": -0.461, "structure_is_by_analogy": true}, {"formula": "BaPd2Zn3", "space_group": "Cmcm", "share_of_atoms": 0.237, "formation_energy_eV_per_atom": -0.529, "structure_is_from": "OQMD"}, {"formula": "BaZn5", "space_group": "Cmcm", "share_of_atoms": 0.118, "formation_energy_eV_per_atom": -0.26, "structure_is_from": "the Materials Project"}], "energy_above_that_mixture_meV_per_atom": 87}, "structure": {"cell": {"a": 9.473, "c": 13.078}, "sites": [["Ba", "6c", 0, 0, 0.3503], ["Pd", "6c", 0, 0, 0.1047], ["Pd", "9d", 0.5, 0, 0.5], ["Zn", "18f", 0.2746, 0, 0], ["Zn", "18h", 0.152, 0.848, 0.1774]], "relaxed_in": "r²SCAN", "before_relaxation": {"source": "a calculated one from the Alexandria database", "space_group": "R-3m", "cell": {"a": 9.531, "c": 13.322}, "sites": [["Ba", "6c", 0, 0, 0.3481], ["Pd", "6c", 0, 0, 0.1041], ["Pd", "9d", 0.5, 0, 0.5], ["Zn", "18f", 0.277, 0, 0], ["Zn", "18h", 0.1545, 0.8455, 0.1783]]}}, "notes_on_the_results": {"notes": ["No lower state came from starting with parallel or opposed spins."]}, "run_times": {"relaxation_and_ground_state": ["The learned potential PET-MAD, first guess at the structure, which DFT may not use (19 atoms): 9 s on 4 vCPUs (Intel Xeon).", "r²SCAN single point, 3 runs (19 atoms): from 16 s (108 k-points, light settings) to 20 s (32 k-points, spin-polarised) on 4 vCPUs (Intel Xeon), summing to 55 s.", "r²SCAN single point, 9 runs: from 13 s to 41 s (both of those: 19 atoms, 108 k-points, spin-polarised, light settings) on 16 vCPUs, summing to 3.2 min.", "r²SCAN relaxation (19 atoms, 112 k-points, 6 steps): 16 s on 16 vCPUs (Intel Xeon).", "r²SCAN single point with band energies (19 atoms, 175 k-points, bands at 92 k-points): 25 s on 16 vCPUs (Intel Xeon).", "Together these used 66 vCPU-minutes."]}}